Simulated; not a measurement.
{"material": "amorphous SiO₂/largely crystalline HfO₂ with an oxide layer of 50% Ba and 50% P", "family": "dipole layers between amorphous silica and largely crystalline hafnia", "design": {"dopant": "P", "codopant": "Ba", "share": 50}, "added_cations_1e14_per_cm2": {"Ba": 3.63, "P": 3.63}, "method": "Learned potentials made this structure. NEP89 quenched the two films, and PET-MAD relaxed them, and then, with every mass set to 25 u, melted the middle of the stack at 5000 K, held it at 3200 K for 4.5 ps, cooled it to 1400 K in 9 ps and then to 100 K, and relaxed it. r²SCAN at 500 eV (PAW, Γ point, dipole correction) then relaxed it for up to 12 steps, towards 0.12 eV/Å. Atoms tagged 0 stayed where the potentials put them, and those tagged 2 moved as one body. The undoped stacks' and crystalline oxides' values were calculated beforehand in the DFT code, with the same PAW files. A threshold shift is the vacuum step of a blank, which is the same stack with a layer of HfO₂, less this stack's. In trials with P alone, no chain of bonds joined the silica to the hafnia in 3 of 16 cells. The shift of such a cell is that of two separate faces with the oxide between them, and not of a bonded gate stack.", "check_against_measurements": "This method missed its check: for six elements, differences between mean shifts were 0.32 V off, where 0.25 was allowed and predicting no change gives 0.44. That supports a large change's direction, and not its size. The other quantities are unchecked. No measured shift was compared for Ba. No measured shift was compared for P.", "limits": "There is no silicon channel, gate metal or fixed charge, and the layer was put at the interface by hand. The potentials have no explicit long-range electrostatics. PET-MAD's energies favour large dipoles more than r²SCAN's do, so it probably exaggerates differences between layers. The slab's free faces can set its gap. The melt's height is fixed by an assumed volume for each oxide, which the added thickness mostly repeats.", "note": "This is one small glass. Its step scatters from glass to glass by 0.6 to 1.2 V, depending on the layer, so only the mean of many is a prediction. A state's shares are as the DFT code divides it among the atoms, and another division would give other shares.", "zero_of_the_shifts": "The blank only adds HfO₂ to HfO₂, which should shift nothing, yet its vacuum step lies 0.26 ± 0.05 V from that of the stack with no layer, for an unknown cause. So the zero of these shifts is unsure by about that much, and those from the blank were mostly more negative than the measured ones.", "threshold_shift_of_all_cells_V": {"mean": -0.84, "standard_error": 0.082, "cells": 128, "mean_from_the_stack_with_no_layer": -0.575}, "r2SCAN": {"vacuum_step_hafnia_less_silica_eV": -1.687, "slab_gap_eV": 3.386, "highest_filled_state_shares": {"Si": 0.03, "O": 0.94, "Hf": 0.0, "Ba": 0.02, "P": 0.0}, "lowest_empty_state_shares": {"Si": 0.0, "O": 0.39, "Hf": 0.61, "Ba": 0.0, "P": 0.0}, "threshold_shift_V": -0.334, "largest_force_left_eV_per_angstrom": 0.104, "dopants": {"Ba": {"effective_coordination_number": 5.14, "oxygen_bond_angstrom": 2.732, "share_of_its_oxygens_on_Si": 0.5, "share_of_its_oxygens_on_Hf": 0.33}, "P": {"effective_coordination_number": 3.96, "oxygen_bond_angstrom": 1.536, "share_of_its_oxygens_on_Si": 0.06, "share_of_its_oxygens_on_Hf": 0.75}}, "Si_O_Si_bridges": 43, "oxygens_on_one_Si": 10, "O_O_bonds": 0}, "structure_from_the_learned_potentials": {"cell_angstrom": [10.5, 10.5, 30.0], "elements": "Si O O Si O O Si O O O O O O O O O O O Si Si O Si O O O O Si Si O O Si O O Si Si O Si O Si Si O O O O Si Si O O O O O O O Si Si O O O Si Si Si O O Si O O O Si O O O Si O Hf Hf O Hf O O O Hf O O Hf O O O O O O Hf Hf Hf O O O O Hf O Hf Hf O O Hf Hf O O Hf O Hf Hf O Hf O Hf O Hf O O O O O Hf O O Hf O O O Hf O O O O O O O O O O O Hf O Hf O Ba P Ba O O P P O O P Ba O O O O O O O O Ba O", "tags": "1101100101110010011011110110010001000101000001111001001000110110100010101112221221122122211212112222111212211222211211112211221211212112212211121111111111111111111111", "positions_angstrom": [[6.587, 9.506, 11.739], [3.654, 6.647, 9.759], [6.627, 9.704, 5.386], [2.714, 9.272, 10.997], [9.881, 5.858, 10.816], [6.718, 4.893, 7.58], [4.509, 2.993, 8.293], [5.86, 2.955, 9.202], [7.6, 8.615, 7.678], [2.539, 1.152, 14.241], [7.659, 6.119, 12.241], [7.808, 7.176, 9.802], [5.556, 5.339, 5.242], [1.045, 4.351, 5.903], [3.849, 9.769, 9.898], [8.348, 3.036, 8.243], [1.243, 9.675, 5.517], [8.019, 9.481, 12.583], [0.381, 4.735, 11.475], [0.204, 8.68, 6.293], [5.694, 8.266, 12.216], [2.624, 10.024, 13.92], [6.168, 0.452, 12.523], [9.185, 9.41, 9.767], [4.457, 6.346, 7.362], [2.802, 10.249, 12.288], [3.169, 6.324, 11.26], [7.862, 9.688, 6.463], [9.864, 2.401, 6.206], [0.047, 3.357, 10.663], [4.021, 10.445, 8.402], [7.293, 3.114, 5.795], [2.915, 6.08, 5.269], [0.921, 2.343, 9.703], [3.371, 5.82, 8.425], [4.822, 3.277, 6.713], [7.117, 3.914, 8.823], [6.695, 9.544, 10.121], [1.555, 5.878, 6.159], [8.278, 5.98, 10.766], [3.652, 4.265, 8.842], [3.831, 10.454, 5.282], [1.917, 5.953, 7.74], [3.85, 1.557, 8.492], [6.113, 4.17, 6.241], [7.42, 0.1, 13.663], [7.573, 4.649, 10.155], [1.545, 5.106, 17.454], [5.427, 7.398, 14.97], [1.891, 1.73, 6.135], [5.171, 9.845, 7.421], [1.936, 5.287, 11.228], [8.015, 0.734, 6.951], [0.844, 2.901, 6.64], [5.331, 9.008, 15.284], [9.223, 9.119, 5.785], [2.683, 10.059, 7.567], [0.941, 3.118, 8.253], [0.161, 9.802, 9.272], [7.83, 8.696, 9.291], [2.395, 0.167, 6.08], [2.821, 7.819, 11.777], [1.425, 9.2, 14.525], [8.362, 2.306, 6.772], [1.279, 9.249, 10.293], [4.749, 7.971, 5.363], [0.517, 7.113, 5.902], [4.431, 6.442, 5.748], [0.21, 0.915, 9.256], [0.293, 8.938, 7.9], [2.268, 2.092, 10.495], [5.069, 9.499, 5.822], [4.281, 5.675, 12.277], [3.472, 4.792, 18.249], [8.458, 7.357, 18.736], [3.56, 9.182, 22.938], [4.677, 7.434, 23.227], [6.042, 0.431, 24.699], [1.412, 10.171, 18.471], [3.558, 5.688, 22.938], [4.675, 0.433, 23.224], [9.961, 0.345, 21.144], [9.75, 8.396, 20.243], [7.34, 9.176, 24.328], [3.56, 2.185, 22.936], [10.097, 3.878, 21.037], [8.81, 5.68, 22.939], [6.086, 2.177, 22.741], [8.484, 0.427, 24.75], [6.113, 1.175, 17.072], [6.012, 5.766, 16.392], [2.092, 9.181, 24.332], [0.966, 9.558, 20.321], [3.236, 3.935, 24.751], [2.722, 3.467, 14.899], [10.282, 6.831, 17.988], [8.484, 3.925, 24.748], [4.674, 3.936, 23.224], [8.489, 7.429, 24.756], [7.337, 2.176, 24.325], [8.827, 3.667, 19.458], [2.49, 8.3, 20.681], [5.456, 5.394, 18.754], [2.089, 2.183, 24.327], [5.946, 6.484, 13.129], [0.793, 3.934, 24.7], [8.811, 9.176, 22.938], [2.823, 1.222, 18.675], [6.809, 0.44, 20.633], [9.928, 7.428, 23.23], [9.924, 3.928, 23.225], [0.84, 9.172, 22.747], [7.34, 5.678, 24.328], [2.224, 3.018, 19.303], [8.021, 9.406, 20.88], [3.241, 7.436, 24.758], [0.736, 2.26, 20.596], [7.226, 7.607, 20.581], [4.039, 5.503, 16.522], [4.659, 7.047, 21.067], [6.088, 9.175, 22.743], [6.048, 7.429, 24.701], [5.849, 10.059, 18.47], [4.666, 0.962, 19.446], [6.043, 3.932, 24.699], [2.089, 5.684, 24.33], [7.746, 9.385, 18.727], [0.836, 2.177, 22.743], [6.542, 5.21, 14.549], [5.988, 2.335, 20.642], [6.087, 5.679, 22.742], [6.713, 9.735, 14.86], [0.837, 5.677, 22.745], [8.101, 5.586, 19.501], [7.37, 3.742, 20.948], [3.235, 0.435, 24.749], [8.809, 2.176, 22.935], [7.374, 6.995, 17.142], [0.798, 7.428, 24.706], [0.794, 0.433, 24.7], [3.114, 6.549, 19.158], [6.313, 5.594, 20.566], [9.956, 2.067, 19.137], [9.925, 0.428, 23.225], [4.539, 8.708, 19.288], [3.858, 2.416, 12.162], [6.034, 2.634, 17.498], [10.216, 10.313, 16.095], [9.629, 4.404, 17.692], [5.135, 9.214, 16.856], [3.702, 7.661, 20.016], [2.067, 2.192, 15.353], [0.242, 4.627, 13.048], [2.606, 1.582, 16.675], [0.084, 5.514, 17.211], [2.066, 5.983, 14.564], [8.397, 1.151, 14.286], [6.6, 3.676, 16.554], [4.074, 9.561, 14.454], [10.346, 5.739, 15.73], [4.826, 3.93, 21.065], [4.587, 2.995, 17.906], [2.122, 0.743, 20.631], [6.954, 2.687, 18.781], [8.916, 3.733, 14.545], [0.551, 2.169, 15.42]]}, "structure_after_r2SCAN": {"cell_angstrom": [10.5, 10.5, 30.0], "elements": "Si O O Si O O Si O O O O O O O O O O O Si Si O Si O O O O Si Si O O Si O O Si Si O Si O Si Si O O O O Si Si O O O O O O O Si Si O O O Si Si Si O O Si O O O Si O O O Si O Hf Hf O Hf O O O Hf O O Hf O O O O O O Hf Hf Hf O O O O Hf O Hf Hf O O Hf Hf O O Hf O Hf Hf O Hf O Hf O Hf O O O O O Hf O O Hf O O O Hf O O O O O O O O O O O Hf O Hf O Ba P Ba O O P P O O P Ba O O O O O O O O Ba O", "tags": "1101100101110010011011110110010001000101000001111001001000110110100010101112221221122122211212112222111212211222211211112211221211212112212211121111111111111111111111", "positions_angstrom": [[6.429, 9.731, 11.646], [3.559, 6.666, 9.761], [6.627, 9.704, 5.386], [2.655, 9.356, 10.995], [9.706, 5.944, 10.793], [6.718, 4.893, 7.58], [4.509, 2.993, 8.293], [5.868, 2.943, 9.179], [7.6, 8.615, 7.678], [1.822, 1.304, 14.088], [7.422, 6.184, 12.233], [7.592, 7.263, 9.851], [5.556, 5.339, 5.242], [1.045, 4.351, 5.903], [3.82, 9.79, 9.907], [8.348, 3.036, 8.243], [1.243, 9.675, 5.517], [7.788, 9.702, 12.601], [0.193, 4.798, 11.436], [0.204, 8.68, 6.293], [5.508, 8.491, 12.066], [2.319, 10.22, 13.882], [5.937, 0.66, 12.409], [9.155, 9.366, 9.772], [4.457, 6.346, 7.362], [2.673, 10.347, 12.276], [3.016, 6.389, 11.246], [7.862, 9.688, 6.463], [9.864, 2.401, 6.206], [-0.043, 3.416, 10.609], [4.021, 10.445, 8.402], [7.293, 3.114, 5.795], [2.915, 6.08, 5.269], [0.84, 2.359, 9.698], [3.371, 5.82, 8.425], [4.822, 3.277, 6.713], [7.117, 3.914, 8.823], [6.671, 9.739, 10.043], [1.555, 5.878, 6.159], [8.098, 6.055, 10.778], [3.652, 4.265, 8.842], [3.831, 10.454, 5.282], [1.917, 5.953, 7.74], [3.85, 1.557, 8.492], [6.113, 4.17, 6.241], [7.11, 0.335, 13.619], [7.495, 4.682, 10.16], [0.854, 5.563, 17.296], [4.934, 7.759, 14.802], [1.891, 1.73, 6.135], [5.171, 9.845, 7.421], [1.754, 5.386, 11.258], [8.015, 0.734, 6.951], [0.844, 2.901, 6.64], [4.978, 9.338, 15.268], [9.223, 9.119, 5.785], [2.683, 10.059, 7.567], [0.941, 3.118, 8.253], [0.105, 9.822, 9.257], [7.755, 8.755, 9.293], [2.395, 0.167, 6.08], [2.712, 7.892, 11.768], [1.245, 9.203, 14.436], [8.362, 2.306, 6.772], [1.233, 9.317, 10.279], [4.749, 7.971, 5.363], [0.517, 7.113, 5.902], [4.431, 6.442, 5.748], [0.107, 0.939, 9.235], [0.293, 8.938, 7.9], [2.171, 2.094, 10.503], [5.069, 9.499, 5.822], [4.135, 5.748, 12.251], [2.796, 5.307, 17.987], [7.782, 7.819, 18.62], [2.693, 9.64, 22.758], [3.81, 7.892, 23.047], [5.175, 0.889, 24.52], [0.549, 10.489, 18.381], [2.691, 6.145, 22.759], [3.808, 0.89, 23.044], [9.082, 0.757, 20.963], [8.947, 8.716, 20.268], [6.474, 9.634, 24.148], [2.693, 2.642, 22.757], [9.26, 4.286, 20.852], [7.943, 6.138, 22.759], [5.219, 2.634, 22.561], [7.618, 0.884, 24.57], [5.258, 1.569, 16.955], [5.435, 6.178, 16.275], [1.225, 9.639, 24.152], [0.128, 9.905, 20.246], [2.369, 4.392, 24.571], [2.351, 3.58, 14.853], [9.613, 7.337, 17.82], [7.618, 4.383, 24.569], [3.808, 4.393, 23.045], [7.623, 7.886, 24.576], [6.47, 2.634, 24.146], [8.004, 4.144, 19.264], [1.621, 8.598, 20.538], [4.776, 5.845, 18.548], [1.222, 2.641, 24.147], [5.699, 6.755, 13.045], [-0.074, 4.391, 24.521], [7.945, 9.634, 22.758], [1.996, 1.526, 18.601], [5.989, 0.892, 20.429], [9.062, 7.886, 23.05], [9.058, 4.386, 23.046], [-0.026, 9.629, 22.568], [6.473, 6.135, 24.148], [1.305, 3.283, 19.102], [7.199, 9.868, 20.73], [2.374, 7.893, 24.578], [-0.168, 2.627, 20.398], [6.364, 8.085, 20.392], [3.413, 5.943, 16.286], [3.845, 7.517, 20.849], [5.221, 9.632, 22.564], [5.181, 7.886, 24.521], [5.144, 10.547, 18.41], [3.862, 1.495, 19.335], [5.176, 4.389, 24.519], [1.222, 6.141, 24.151], [7.054, 9.832, 18.63], [-0.031, 2.634, 22.563], [6.248, 5.624, 14.555], [5.136, 2.825, 20.466], [5.22, 6.136, 22.563], [6.397, 9.996, 14.834], [-0.029, 6.135, 22.565], [7.376, 6.086, 19.414], [6.54, 4.225, 20.76], [2.369, 0.892, 24.57], [7.942, 2.633, 22.755], [6.791, 7.381, 17.006], [-0.069, 7.885, 24.526], [-0.073, 0.891, 24.52], [2.467, 7.14, 18.789], [5.546, 6.095, 20.4], [9.029, 2.492, 18.958], [9.059, 0.885, 23.046], [3.612, 9.387, 19.22], [3.589, 2.567, 12.315], [5.206, 3.049, 17.33], [9.883, 10.491, 15.88], [8.925, 4.924, 17.542], [4.786, 9.407, 16.856], [2.896, 8.169, 19.815], [1.549, 2.376, 15.256], [-0.038, 4.698, 12.999], [2.017, 1.623, 16.541], [-0.601, 6.014, 17.044], [1.531, 6.312, 14.413], [8.05, 1.426, 14.231], [5.81, 4.025, 16.35], [3.791, 10.163, 14.556], [9.718, 6.226, 15.555], [3.975, 4.405, 20.877], [3.771, 3.464, 17.713], [1.253, 1.093, 20.546], [6.123, 3.139, 18.608], [8.479, 4.027, 14.464], [0.049, 2.524, 15.379]]}, "run_times": ["melt and quench of 2 cells with the learned potential PET-MAD, 64 runs (166 atoms): 2,567 to 7,205 s each on 4 vCPUs (AMD EPYC, Intel Xeon).", "r²SCAN relaxation, 128 runs (166 atoms): 124 to 1,775 s each on 16 vCPUs (AMD EPYC, Intel Xeon).", "HSE06 single point, 4 runs (166 atoms): 391 to 830 s each on 16 vCPUs (AMD EPYC)."]}